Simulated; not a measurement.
{"formula": "SrSiTeO6", "space_group": "P-31c", "property": "Bader charges", "method": {"name": "r²SCAN, with Bader's analysis of the density", "program": "our DFT code", "known_error": "In our tests on over 100 crystals, our DFT code's and VASP's mean charges of an element differed by 0.01 e in the median, and by about 0.3 e at most, in perchlorates, where our DFT code's match a calculation with all the electrons."}, "notes": ["A Bader charge is not an oxidation state: in a salt it's usually smaller, and in an alloy it also counts how the atoms share the space.", "Our own script averages the atoms' charges, and gives any maximum of the density on a bond between two like atoms of a non-metal or metalloid to those atoms.", "The values leave out spin–orbit coupling.", "The remaining notes are on the crystal's structure and ground state.", "The gap in r²SCAN is typically 20 to 30% too narrow, by our tests."], "structure": {"cell": {"a": 4.953, "c": 10.873}, "sites": [["Sr", "2b", 0, 0, 0], ["Si", "2c", "1/3", "2/3", 0.25], ["Te", "2d", "2/3", "1/3", 0.25], ["O", "12i", 0.0189, 0.3913, 0.1542]], "relaxed_in": "r²SCAN", "starting_structure": "a calculated one from the Alexandria database"}, "values": {"mean_charges_e": {"Sr": 1.72, "Si": 3.31, "Te": 3.43, "O": -1.41}, "mean_basin_volumes_Å3": {"Sr": 17.5, "Si": 2.6, "Te": 8.6, "O": 14.5}}, "ground_state": {"method": "r²SCAN", "program": "our DFT code", "energy_above_hull_meV_per_atom": 8, "magnetic_order": "none"}, "run_times": {"this_property": ["Our DFT code, r²SCAN single point with Bader charges (18 atoms, 256 k-points): 27 s on 4 vCPUs (AMD EPYC)."]}}